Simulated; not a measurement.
{"formula": "Cd2SnGeP4", "space_group": "I-4", "property": "point defect", "of": {"defect": "P vacancy"}, "method": {"name": "r²SCAN supercell at one k-point, searched from several starting structures in PBEsol, corrected for its size, and set against HSE06's band edges", "program": "VASP 6.6.1, with our DFT code for the band edges and the permittivity, and pydefect 0.10.1 for the correction", "known_error": "Seven anion vacancies' levels were 0.6 eV from measured ones on average; formation energies were 0.5 eV off for Schottky and Frenkel pairs, nearly all in halides, and a like calculation of neutral oxygen vacancies was 0.8 eV off."}, "values": {"host_band_gap_eV": 1.4, "stable_charges": [1, 0, -1], "transition_levels": [{"charges": "+1/0", "above_valence_band_eV": 0.57, "below_conduction_band_eV": 0.83}, {"charges": "0/-1", "above_valence_band_eV": 0.85, "below_conduction_band_eV": 0.55}], "formation_energy_with_fermi_level_at_valence_band_top_eV": {"+3": 1.39, "+2": 1.17, "+1": 0.95, "0": 1.51, "-1": 2.36}, "formation_energy_with_fermi_level_in_mid_gap_eV": 1.51, "growth_for_these_energies": {"favours_the_defect": "most", "chemical_potentials_from_elements_at_0_K_eV": {"P": -0.32}, "in_equilibrium_with": ["elemental Ge", "solid CdGeP₂ from the Materials Project", "solid Cd₃P₂ from the Materials Project"]}, "opposite_growth": {"chemical_potentials_from_elements_at_0_K_eV": {"P": -0.05}, "in_equilibrium_with": ["solid CdSnP₂ from the Materials Project", "solid CdSnP₁₄ from the Materials Project"], "adds_to_formation_energy_eV": 0.28}, "unpaired_electrons": {"+1": 0, "0": 1, "-1": 0}, "capture_of_a_carrier": {"charge_before": 1, "captures": "electron", "zero_phonon_line_eV": 0.83, "relaxation_energy_eV": 0.25, "mean_phonon_energy_meV": 24, "huang_rhys_factor": 10.5, "classical_barrier_to_nonradiative_capture_eV": 0.33, "emission_peak_if_radiative_eV": 0.58, "emission_width_at_300_K_eV": 0.28}}, "structure": {"cell": {"a": 5.845, "c": 11.227}, "sites": [["Cd", "2a", 0, 0, 0], ["Cd", "2c", 0, 0.5, 0.25], ["Sn", "2b", 0, 0, 0.5], ["Ge", "2d", 0, 0.5, 0.75], ["P", "8g", 0.2293, 0.2649, 0.6309]], "relaxed_in": "r²SCAN", "starting_structure": "a calculated one from the Open Quantum Materials Database"}, "ground_state": {"method": "r²SCAN", "program": "our DFT code", "energy_above_hull_meV_per_atom": 4, "magnetic_order": "none"}, "notes_on_the_results": {"notes": ["Charges from +3 to −1 were calculated, in a supercell of 48 atoms whose images lie 10.8 Å apart. There, at one mean-value k-point, away from Γ, VASP relaxed 13 defect structures with PBEsol, and then, with r²SCAN, the best at each charge that the defect held. A relaxation stops, often at its first step in the second functional, once it is predicted to gain under 4 meV more in the first or 8 meV in the second, and that gain is counted. One that runs out of steps may have up to 50 meV left. The size correction (after Kumagai and Oba) uses a static permittivity of 13.4.", "Aligned by the mean electrostatic potential, HSE06's valence-band top lies 0.25 eV below r²SCAN's, and its conduction-band bottom 0.13 eV above r²SCAN's, whose gap is 1.01 eV with the supercell's settings. These values leave out spin–orbit coupling, which hardly changes the ground state's gap. Unless it is said below, a deep level stays put while those edges move, so its depth changes by that edge's shift.", "At a charge of +1, its nearest Ge (at first 2.34 Å away) moves about 0.2 Å outwards, its nearest Sn (at first 2.52 Å away) moves about 0.5 Å inwards, and its 2 nearest Cd (at first 2.56 to 2.59 Å away) move about 0.3 Å outwards. At a charge of 0, with one unpaired electron and 41% of the atoms' spin on one Ge and one Sn, its nearest Ge (at first 2.34 Å away) moves about 0.15 Å inwards, its nearest Sn (at first 2.52 Å away) moves about 0.45 Å inwards, and its 2 nearest Cd (at first 2.56 to 2.59 Å away) move about 0.3 Å outwards. At a charge of −1, its nearest Ge (at first 2.34 Å away) moves about 0.35 Å inwards, its nearest Sn (at first 2.52 Å away) moves about 0.45 Å inwards, and its 2 nearest Cd (at first 2.56 to 2.59 Å away) move about 0.25 Å outwards.", "At a charge of +3 it or the atoms near it can rearrange, but the best such structure that was found misses being stable by 0.44 eV where it comes nearest: its nearest Ge (at first 2.34 Å away) moves about 0.5 Å outwards, its nearest Sn (at first 2.52 Å away) moves about 0.55 Å outwards, and its 2 nearest Cd (at first 2.56 to 2.59 Å away) move about 0.45 Å outwards.", "These energies put the crystal 4 meV per atom above its competing phases of other formulas, which is within the functional's error, so it is taken as level with them, which narrows the chemical potentials' range or fixes them.", "At a charge of +1 the defect can capture an electron from the conduction-band bottom, which frees 0.83 eV. The atoms then move, by 3.4 amu^½ Å in mass-weighted distance, and give 0.25 eV to phonons, so the emission peaks at 0.58 eV. Of that relaxation, 0.03 eV is the correction for the cell's size, mostly for the ions' polarisation beyond it. The motion and its forces are only those within the cell. By the forces that set off that motion, the phonons' mean energy is 24 meV, and so the Huang–Rhys factor is 10. That makes the band 0.18 eV wide at half its height in the cold, and 0.28 eV at 300 K. The two states' parabolas cross 0.33 eV up, which is the classical barrier to capture without light. Any error in HSE06's gap passes into these energies. Stiff modes rule the phonons' mean energy, so the Huang–Rhys factor is a lower bound. In our tests in GaN, this method's emission peaks were 0.15 to 0.9 eV too low.", "The remaining notes are on the crystal's structure and ground state.", "At its size, the gap in r²SCAN is typically 20 to 40% too narrow, by our tests, and can be under half the real one."]}, "run_times": {"this_property": ["Our DFT code, r²SCAN single point (8 atoms, 4×4×4 k-mesh): 6 s on 4 vCPUs (Intel Xeon 6975P-C).", "Our DFT code, HSE06 single point with band energies (8 atoms, 75 k-points, bands at 3 k-points): 63 s on 16 vCPUs (AMD EPYC).", "Our DFT code, r²SCAN single point with band energies (8 atoms, 5×5×5 k-mesh, bands at 4 k-points): 11 s on 4 vCPUs (AMD EPYC).", "Our DFT code, r²SCAN DFPT Γ-point phonons, permittivity and Born charges with their ground state (8 atoms, 128 k-points, further k-points of its own for the field's response): 97 s on 16 vCPUs (AMD EPYC).", "pydefect, finite-size charge corrections, 15 runs: 2 to 3 s each on 4 vCPUs, summing to 41 s.", "Its runs, timed or not, include those on the perfect crystal, and any on an element, but not those behind its hull of competing phases."]}}